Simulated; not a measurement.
{"material": "amorphous SiO₂/largely crystalline HfO₂ with an oxide layer of 75% Te and 25% Dy", "family": "dipole layers between amorphous silica and largely crystalline hafnia", "design": {"dopant": "Te", "codopant": "Dy", "share": 25}, "added_cations_1e14_per_cm2": {"Dy": 1.81, "Te": 5.44}, "method": "Learned potentials made this structure. NEP89 quenched the two films, and PET-MAD relaxed them, and then, with every mass set to 25 u, melted the middle of the stack at 5000 K, held it at 3200 K for 4.5 ps, cooled it to 1400 K in 9 ps and then to 100 K, and relaxed it. r²SCAN in our DFT code at 500 eV (PAW, Γ point, dipole correction) then relaxed it for up to 12 steps, towards 0.12 eV/Å. Atoms tagged 0 stayed where the potentials put them, and those tagged 2 moved as one body. The undoped stacks' and crystalline oxides' values were calculated beforehand in our DFT code, with the same PAW files. A threshold shift is the vacuum step of a blank, which is the same stack with a layer of HfO₂, less this stack's. The learned potential is poor for open 4f shells, so it melted Y in place of Dy, and only the DFT relaxation tells the two apart. There Dy is trivalent, with its 4f electrons held in the core, so their levels are left out of the gap.", "check_against_measurements": "This method missed its check: for six elements, differences between mean shifts were 0.32 V off, where 0.25 was allowed and predicting no change gives 0.44. That supports a large change's direction, and not its size. The other quantities are unchecked. Measured with Dy alone, in other stacks: about −0.25 V from a 1 nm cap, of which an unknown share reached the interface (Van Elshocht et al., Journal of Vacuum Science and Technology B 27, 209, 2009). No measured shift was compared for Te.", "limits": "There is no silicon channel, gate metal or fixed charge, and the layer was put at the interface by hand. The potentials have no explicit long-range electrostatics. PET-MAD's energies favour large dipoles more than r²SCAN's do, so it probably exaggerates differences between layers. The slab's free faces can set its gap. The melt's height is fixed by an assumed volume for each oxide, which the added thickness mostly repeats.", "note": "This is one small glass. Its step scatters from glass to glass by 0.6 to 1.2 V, depending on the layer, so only the mean of many is a prediction. A state's shares are as our DFT code divides it among the atoms, and another division would give other shares.", "caution": "Some of these results are doubtful; see the notes after them.", "zero_of_the_shifts": "The blank only adds HfO₂ to HfO₂, which should shift nothing, yet its vacuum step lies 0.26 ± 0.05 V from that of the stack with no layer, for an unknown cause. So the zero of these shifts is unsure by about that much, and those from the blank were mostly more negative than the measured ones.", "threshold_shift_of_all_cells_V": {"mean": -0.775, "standard_error": 0.076, "cells": 127, "mean_from_the_stack_with_no_layer": -0.503}, "r2SCAN": {"vacuum_step_hafnia_less_silica_eV": -1.034, "slab_gap_eV": 3.569, "highest_filled_state_shares": {"O": 0.95, "Si": 0.0, "Hf": 0.04, "Dy": 0.0, "Te": 0.0}, "lowest_empty_state_shares": {"O": 0.48, "Si": 0.01, "Hf": 0.06, "Dy": 0.01, "Te": 0.44}, "threshold_shift_V": -0.592, "largest_force_left_eV_per_angstrom": 0.089, "dopants": {"Dy": {"effective_coordination_number": 4.15, "oxygen_bond_angstrom": 2.191, "share_of_its_oxygens_on_Si": 0.44, "share_of_its_oxygens_on_Hf": 0.44}, "Te": {"effective_coordination_number": 3.29, "oxygen_bond_angstrom": 1.929, "share_of_its_oxygens_on_Si": 0.53, "share_of_its_oxygens_on_Hf": 0.32}}, "Si_O_Si_bridges": 38, "oxygens_on_one_Si": 20, "O_O_bonds": 0}, "structure_from_the_learned_potentials": {"cell_angstrom": [10.5, 10.5, 30.0], "elements": "O Si O O O O O O O O O O O Si Si Si O O Si Si O O O O Si Si O Si Si O Si O Si O O O O Si O Si Si O O O Si O O O O O Si O O O O O O O Si O Si O Si O O Si Si Si Si O O O O Hf O O O Hf O O O Hf O O Hf O O Hf Hf O O Hf O O O O Hf O O O O Hf Hf O Hf O Hf Hf O Hf O O O Hf O O Hf O O Hf O O O Hf Hf O Hf O O O O Hf Hf O O Hf O O O O O Hf O O O Dy O Te O O O O O O Te Te O O O Dy Te Te O O Te O O", "tags": "10011000111011110011001000001110011011000111110101101001111000011100110012112122211122112221111112212122222121121222112122112111221221122111222111111111111111111111111", "positions_angstrom": [[0.087, 4.74, 12.719], [8.002, 7.991, 6.153], [7.133, 3.147, 7.524], [8.129, 6.404, 9.533], [1.353, 9.67, 8.867], [8.863, 3.274, 5.616], [6.727, 7.056, 5.766], [1.797, 2.548, 8.602], [2.759, 5.003, 13.779], [5.108, 7.235, 13.046], [2.948, 7.993, 9.819], [3.029, 1.208, 6.688], [5.847, 1.887, 18.784], [2.462, 10.167, 11.941], [0.84, 4.512, 11.336], [4.09, 8.304, 13.701], [7.755, 9.486, 5.491], [6.931, 1.698, 5.267], [4.969, 6.187, 11.832], [8.189, 8.04, 14.354], [6.109, 5.636, 7.899], [7.339, 0.576, 7.627], [0.024, 3.533, 10.332], [2.779, 5.827, 8.504], [5.842, 5.8, 6.312], [6.678, 1.872, 8.394], [9.803, 2.257, 8.071], [6.895, 0.259, 6.068], [2.938, 9.501, 9.284], [4.755, 9.42, 14.672], [2.647, 6.025, 15.023], [10.271, 7.116, 8.284], [10.006, 3.238, 6.753], [1.793, 1.472, 18.826], [0.285, 2.237, 14.525], [5.298, 10.439, 6.07], [3.516, 5.979, 11.191], [7.481, 0.022, 13.238], [10.113, 4.796, 7.199], [2.876, 5.554, 6.904], [8.895, 7.682, 8.942], [7.082, 1.638, 9.95], [8.882, 0.685, 12.916], [3.117, 0.072, 10.51], [0.24, 9.852, 10.075], [4.714, 2.603, 11.261], [8.03, 8.326, 7.737], [1.138, 5.918, 10.553], [1.516, 6.285, 6.32], [3.354, 8.93, 12.437], [5.069, 2.106, 17.345], [4.183, 9.732, 8.236], [7.032, 0.352, 14.872], [0.881, 2.665, 6.104], [4.234, 6.1, 6.181], [9.437, 8.891, 9.92], [2.968, 7.563, 14.609], [0.92, 9.569, 11.576], [2.564, 6.443, 9.973], [3.01, 3.944, 6.711], [10.464, 6.344, 6.86], [6.355, 4.455, 5.496], [4.367, 0.51, 7.274], [2.261, 3.638, 11.523], [10.494, 0.948, 10.12], [6.685, 5.659, 9.441], [2.219, 2.569, 7.023], [7.271, 3.165, 5.911], [0.33, 2.311, 9.32], [5.88, 6.539, 10.557], [9.401, 7.14, 5.854], [5.075, 1.674, 8.177], [4.525, 0.66, 16.714], [9.191, 9.933, 24.305], [0.43, 1.88, 21.141], [3.9, 3.168, 17.544], [5.69, 8.47, 22.912], [9.511, 5.199, 20.751], [2.19, 0.692, 22.725], [2.191, 3.218, 22.914], [7.441, 0.726, 24.681], [8.599, 8.487, 19.732], [1.831, 6.021, 18.486], [6.96, 7.642, 18.746], [7.44, 7.351, 23.202], [3.939, 5.977, 24.673], [4.67, 9.699, 19.596], [3.743, 5.094, 18.102], [2.191, 9.935, 24.307], [3.942, 8.785, 24.733], [9.189, 0.687, 22.722], [5.659, 0.653, 20.566], [7.21, 2.031, 21.006], [9.264, 6.012, 16.378], [3.973, 6.958, 21.085], [7.529, 7.507, 21.14], [7.107, 3.53, 19.506], [3.941, 0.727, 24.677], [2.191, 8.468, 22.914], [10.141, 9.836, 20.198], [5.691, 5.944, 22.72], [2.131, 6.043, 20.623], [3.94, 2.102, 23.206], [9.19, 3.213, 22.917], [5.691, 4.686, 24.302], [7.438, 3.537, 24.732], [3.939, 7.353, 23.204], [9.817, 5.292, 14.466], [7.44, 8.785, 24.729], [0.148, 6.736, 17.554], [3.986, 1.844, 21.02], [0.442, 3.534, 24.732], [9.039, 3.356, 19.908], [5.692, 9.936, 24.305], [9.192, 8.464, 22.914], [0.438, 5.975, 24.682], [9.152, 1.169, 20.444], [2.219, 8.99, 18.323], [9.194, 5.936, 22.721], [2.158, 2.613, 20.382], [2.185, 5.941, 22.723], [3.941, 3.536, 24.732], [4.357, 7.083, 18.622], [0.555, 10.358, 18.402], [0.44, 7.348, 23.207], [10.354, 3.297, 16.917], [5.895, 6.58, 20.284], [9.33, 6.256, 19.042], [0.441, 8.784, 24.733], [7.44, 5.978, 24.673], [3.236, 4.374, 19.969], [2.19, 4.685, 24.305], [7.439, 2.1, 23.207], [0.374, 6.964, 21.049], [6.695, 4.153, 10.002], [0.441, 2.099, 23.206], [5.69, 3.219, 22.911], [7.501, 10.153, 20.179], [6.054, 2.47, 16.086], [0.869, 4.401, 20.73], [5.693, 0.693, 22.725], [9.191, 4.684, 24.306], [0.438, 0.724, 24.677], [9.432, 1.07, 18.47], [0.796, 0.419, 16.348], [7.247, 6.255, 17.088], [5.741, 5.067, 18.745], [4.061, 8.866, 18.002], [7.287, 5.058, 20.718], [7.155, 7.647, 15.539], [2.224, 0.678, 13.14], [9.512, 8.9, 14.739], [3.677, 5.635, 16.195], [7.427, 8.911, 13.157], [5.19, 0.807, 14.801], [8.478, 2.663, 16.321], [1.09, 6.008, 15.554], [8.408, 3.887, 14.896], [6.242, 0.813, 12.516], [0.132, 0.017, 13.879], [6.606, 2.736, 11.424], [1.26, 2.258, 16.106], [5.206, 4.723, 12.572], [7.733, 3.895, 17.56], [3.648, 3.5, 12.79], [9.972, 8.553, 17.963], [8.715, 6.632, 13.681]]}, "structure_after_r2SCAN": {"cell_angstrom": [10.5, 10.5, 30.0], "elements": "O Si O O O O O O O O O O O Si Si Si O O Si Si O O O O Si Si O Si Si O Si O Si O O O O Si O Si Si O O O Si O O O O O Si O O O O O O O Si O Si O Si O O Si Si Si Si O O O O Hf O O O Hf O O O Hf O O Hf O O Hf Hf O O Hf O O O O Hf O O O O Hf Hf O Hf O Hf Hf O Hf O O O Hf O O Hf O O Hf O O O Hf Hf O Hf O O O O Hf Hf O O Hf O O O O O Hf O O O Dy O Te O O O O O O Te Te O O O Dy Te Te O O Te O O", "tags": "10011000111011110011001000001110011011000111110101101001111000011100110012112122211122112221111112212122222121121222112122112111221221122111222111111111111111111111111", "positions_angstrom": [[0.122, 4.692, 12.715], [8.002, 7.991, 6.153], [7.133, 3.147, 7.524], [8.161, 6.377, 9.512], [1.411, 9.704, 8.892], [8.863, 3.274, 5.616], [6.727, 7.056, 5.766], [1.797, 2.548, 8.602], [2.884, 5.253, 13.667], [5.167, 7.376, 12.916], [2.976, 7.966, 9.838], [3.029, 1.208, 6.688], [6.219, 1.828, 18.774], [2.415, 10.082, 11.987], [0.877, 4.495, 11.342], [4.153, 8.324, 13.736], [7.755, 9.486, 5.491], [6.931, 1.698, 5.267], [5.024, 6.234, 11.79], [8.701, 8.238, 14.434], [6.109, 5.636, 7.899], [7.339, 0.576, 7.627], [0.054, 3.53, 10.331], [2.779, 5.827, 8.504], [5.842, 5.8, 6.312], [6.678, 1.872, 8.394], [9.803, 2.257, 8.071], [6.895, 0.259, 6.068], [2.981, 9.478, 9.324], [4.89, 9.563, 14.471], [2.915, 6.002, 15.103], [10.271, 7.116, 8.284], [10.006, 3.238, 6.753], [2.033, 1.538, 18.855], [0.878, 2.818, 14.721], [5.298, 10.439, 6.07], [3.599, 5.925, 11.128], [7.792, 0.171, 13.366], [10.113, 4.796, 7.199], [2.876, 5.554, 6.904], [8.895, 7.682, 8.942], [7.074, 1.67, 9.96], [9.09, 1.067, 13.201], [3.241, -0.074, 10.626], [0.251, 9.858, 10.063], [4.784, 2.612, 11.397], [8.03, 8.326, 7.737], [1.177, 5.908, 10.578], [1.516, 6.285, 6.32], [3.044, 8.764, 12.681], [5.43, 2.122, 17.355], [4.183, 9.732, 8.236], [7.179, 0.371, 14.955], [0.881, 2.665, 6.104], [4.234, 6.1, 6.181], [9.443, 8.904, 9.889], [3.425, 7.544, 14.955], [0.909, 9.571, 11.534], [2.589, 6.422, 9.976], [3.01, 3.944, 6.711], [10.464, 6.344, 6.86], [6.355, 4.455, 5.496], [4.367, 0.51, 7.274], [2.311, 3.648, 11.55], [10.48, 0.951, 10.104], [6.7, 5.677, 9.422], [2.219, 2.569, 7.023], [7.271, 3.165, 5.911], [0.332, 2.31, 9.316], [5.929, 6.599, 10.517], [9.401, 7.14, 5.854], [5.075, 1.674, 8.177], [4.842, 0.758, 16.616], [9.487, 9.908, 24.333], [0.708, 1.88, 21.177], [4.266, 3.151, 17.662], [5.987, 8.444, 22.94], [9.78, 5.198, 20.785], [2.487, 0.667, 22.753], [2.488, 3.193, 22.941], [7.737, 0.702, 24.709], [8.926, 8.497, 19.78], [2.145, 6.058, 18.523], [7.283, 7.678, 18.775], [7.736, 7.326, 23.229], [4.235, 5.952, 24.701], [4.959, 9.701, 19.562], [4.035, 5.092, 18.155], [2.487, 9.91, 24.334], [4.238, 8.76, 24.761], [9.485, 0.662, 22.75], [5.96, 0.634, 20.582], [7.478, 2.032, 21.043], [9.531, 6.079, 16.434], [4.272, 6.943, 21.047], [7.853, 7.508, 21.171], [7.365, 3.555, 19.58], [4.237, 0.702, 24.704], [2.487, 8.443, 22.942], [10.467, 9.872, 20.206], [5.988, 5.919, 22.748], [2.399, 6.031, 20.661], [4.237, 2.077, 23.234], [9.487, 3.188, 22.945], [5.987, 4.661, 24.33], [7.734, 3.512, 24.759], [4.235, 7.328, 23.231], [10.146, 5.274, 14.554], [7.736, 8.76, 24.756], [0.43, 6.753, 17.609], [4.291, 1.826, 21.038], [0.738, 3.509, 24.759], [9.296, 3.362, 19.937], [5.988, 9.911, 24.333], [9.488, 8.439, 22.941], [0.734, 5.95, 24.709], [9.434, 1.184, 20.473], [2.526, 9.076, 18.21], [9.49, 5.912, 22.748], [2.445, 2.606, 20.449], [2.481, 5.916, 22.751], [4.238, 3.511, 24.759], [4.686, 7.124, 18.439], [0.807, 10.4, 18.388], [0.736, 7.322, 23.235], [10.441, 3.514, 17.084], [6.209, 6.618, 20.305], [9.638, 6.294, 19.101], [0.738, 8.759, 24.761], [7.736, 5.953, 24.701], [3.478, 4.352, 19.98], [2.486, 4.66, 24.332], [7.736, 2.075, 23.235], [0.662, 6.976, 21.082], [6.662, 4.173, 9.996], [0.737, 2.074, 23.233], [5.987, 3.194, 22.939], [7.808, 10.145, 20.257], [6.429, 2.625, 16.149], [1.135, 4.398, 20.782], [5.99, 0.668, 22.752], [9.487, 4.659, 24.333], [0.735, 0.7, 24.705], [9.679, 1.07, 18.502], [1.01, 0.775, 16.414], [7.515, 6.374, 17.062], [5.977, 5.096, 18.879], [4.368, 8.927, 17.939], [7.594, 5.085, 20.773], [7.586, 7.814, 15.544], [2.297, 0.73, 13.078], [9.919, 9.216, 14.882], [3.884, 5.308, 16.169], [7.946, 9.076, 13.195], [5.392, 0.874, 14.677], [8.557, 2.795, 16.363], [1.369, 6.017, 15.644], [8.557, 4.033, 14.962], [6.483, 0.844, 12.614], [0.392, 0.508, 14.167], [6.663, 2.804, 11.42], [1.492, 2.632, 16.484], [5.283, 4.799, 12.578], [7.93, 4.025, 17.646], [3.68, 3.617, 12.835], [10.273, 8.581, 17.988], [9.319, 6.845, 13.82]]}, "notes_on_the_results": {"known_limit": "Where our DFT code holds a lanthanide's 4f shell in the core, it uses pslibrary's PAW files with an added f projector. That projector was set by agreement with VASP, so a repeat in VASP isn't wholly independent. "}, "run_times": ["melt and quench of 2 cells with the learned potential PET-MAD, 64 runs (167 atoms): 2,079 to 9,464 s each on 4 vCPUs (AMD EPYC, Intel Xeon).", "r²SCAN relaxation in our DFT code, 127 runs (167 atoms): 166 to 764 s each on 16 vCPUs (AMD EPYC, Intel Xeon).", "HSE06 single point in our DFT code, 4 runs (167 atoms): 463 to 773 s each on 16 vCPUs (AMD EPYC)."]}